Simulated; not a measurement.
{"formula": "V2MoAu", "space_group": "P4/mmm", "property": "magnetic ground state among collinear orders", "method": {"name": "r²SCAN", "program": "dft", "known_error": "On metals of V to Ni other than oxides and halides in our tests, it told rightly whether a magnet has a net moment or is an antiferromagnet in 82 of 96, made strong magnets' net moments 14% too large on average, and gave moments to 13 of 22 that have no magnetic order. Its competing phases and elements may have used any of our builds. Put on one zero, their energies agreed within 0.13 meV per atom in nine of ten, but about one magnetic run in fifty ended in another state."}, "notes": ["The moments are spins alone, and a site's is that within a sphere whose radius is about 0.4 of its atom's shortest bond.", "The values with spin–orbit coupling rest on a further run, with no atom moved and the spins started along c. All the others leave it out.", "Plain r²SCAN's moments in the antiferromagnetic metals that we tested were about right where the measured ones are large, but 1 to 2 μB too high where those are about 2 μB or less. Plain r²SCAN also gives moments, small or large, to many metals that have no magnetic order."], "caution": "Some of these results are doubtful; see the notes after them.", "structure": {"cell": {"a": 3.149, "c": 6.057}, "sites": [["V", "2g", 0, 0, 0.229], ["Mo", "1c", 0.5, 0.5, 0], ["Au", "1d", 0.5, 0.5, 0.5]], "relaxed_in": "r²SCAN", "starting_structure": "a calculated one from the Alexandria database"}, "values": {"magnetic_order": "antiferromagnetic", "kind_of_order_is_decided_in_this_method": true, "net_moment_μB_per_formula_unit": 0.0, "site_moments_μB": {"V": [1.11, -1.11], "Au": [0.11, -0.11]}, "with_spin_orbit": {"sizes_of_spin_moments_μB": {"V": 1.11}}, "without_it_on_the_same_k_points": {"sizes_of_spin_moments_μB": {"V": 1.14}}, "list_of_orders": [{"order": "the ground state's order (spins opposed in all of the V–V pairs at 2.74 Å, none at 3.15 Å and none at 3.27 Å)", "energy_meV_per_magnetic_atom": -43}, {"order": "spins opposed in all of the V–V pairs at 2.74 Å, all at 3.15 Å and none at 3.27 Å", "energy_meV_per_magnetic_atom": -29}, {"order": "spins opposed in all of the V–V pairs at 2.74 Å, none at 3.15 Å and all at 3.27 Å (0.7 μB on V)", "energy_meV_per_magnetic_atom": -1.0}, {"order": "parallel spins (0.6 μB on V and 0.3 μB on Mo)", "energy_meV_per_magnetic_atom": 0}]}, "ground_state": {"method": "r²SCAN", "program": "dft", "energy_above_hull_meV_per_atom": 69}, "notes_on_the_results": {"notes": ["By their coarse meshes of k-points, the list's energies can be several meV off.", "Spins are opposed in all of the V–V pairs at 2.77 Å and in none at 3.15 Å. The spins form (001) layers 2.8 to 3.3 Å apart, two up and two down.", "This is the lowest state found from 15 collinear starts. The list's distances and energies, per V, are from rougher runs with fewer k-points, on the structure relaxed from parallel spins. With the two compared states relaxed and with the full k-points, this state lies 43 meV per V below the state that parallel spins led to. The list leaves out further states, from +0.1 up."]}}